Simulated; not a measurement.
{"formula": "GdPdBi", "space_group": "F-43m", "property": "band gap", "method": {"name": "HSE06, without phonons or spin–orbit coupling", "program": "dft", "known_error": "In our tests on nine compounds of Pd, Pt or Ir without moments, none an oxide, fluoride or chloride, HSE06 missed the measured gap by 0.3 eV on average, either way."}, "notes": ["Whether the gap is direct is judged in the zone of the magnetic cell, which is twice as large as the crystal's primitive cell and folds its bands.", "Spin–orbit coupling, which is left out, may narrow or close this gap.", "In our tests on 266 insulators with bismuth, it took 0.45 eV off the gap in the median, and up to 1.7.", "HSE06 with spin–orbit coupling isn't set up here for magnets.", "The remaining notes are on the crystal's structure and ground state.", "The ground state's two gaps alone don't show whether spin–orbit coupling has inverted the bands.", "r²SCAN+rVV10 can choose the wrong magnetic order, or give one to a crystal that really has none."], "values": {"band_gap_eV": 0.34, "gap_type": "indirect", "least_direct_gap_eV": 0.5, "band_gap_with_spin_orbit_eV": null}, "measured": ["Measured: band gap 0.07 eV (polycrystal, thermal activation of resistivity above room temperature).", "Measured: band gap 0.08 eV (polycrystal, Arrhenius slope of high-temperature resistivity)."], "structure": {"cell": {"a": 6.694}, "sites": [["Gd", "4a", 0, 0, 0], ["Pd", "4c", 0.25, 0.25, 0.25], ["Bi", "4b", 0.5, 0.5, 0.5]], "relaxed_in": "r²SCAN+rVV10", "starting_structure": "a calculated one from the Materials Project"}, "ground_state": {"method": "r²SCAN+rVV10", "program": "dft", "energy_above_hull_meV_per_atom": 0, "band_gap_eV": 0.25, "band_gap_with_spin_orbit_eV": 0.1, "magnetic_order": "antiferromagnetic"}, "run_times": {"this_property": ["HSE06 single point with band energies, 2 runs (6 atoms, 49 k-points, spin-polarised): 29 s (bands at 4 k-points) and 34 s (bands at 3 k-points) on 16 vCPUs (AMD EPYC).", "PBEsol+U single point, 2 runs (6 atoms, 25 k-points, spin-polarised): 5 to 7 s each on 4 vCPUs (AMD EPYC).", "PBEsol+U search for the lowest filling of the orbitals (6 atoms, 25 k-points, spin-polarised, light settings): 10 s on 4 vCPUs (AMD EPYC).", "HSE06 single point with band energies (6 atoms, 49 k-points, bands at 4 k-points, spin-polarised): 75 s on 16 vCPUs (AMD EPYC).", "Together these used 38 vCPU-minutes."]}}